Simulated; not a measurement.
{"film": "fluorosilicate glass (SiOF) with 7% F", "guest": "Ba", "charge": "+2", "method": "Plane-wave PAW DFT in our DFT code, at Γ, in fixed periodic cells with one added atom of the guest. Many starts were proposed by a learned potential, and r²SCAN found every structure here, with a cutoff of 330 eV, coarse grids and a held total spin. Energies are single points at those structures, with a free spin and the program's search for lower electronic states, in r²SCAN, r²SCAN+rVV10 and PBEsol at 570 eV, and in HSE06 and DD-PBE0 at 510 eV. (The cutoffs are smooth, and the program's warnings quote their upper ends, 10% higher.) Another method may prefer another site, spin or path than r²SCAN's. DD-PBE0 is PBE0 with 1/ε∞ of exact exchange, here 0.48. A full shell with a wide gap was tested for a magnetic state only in r²SCAN. There is no spin–orbit coupling, and no thermal or zero-point term. A cell's highest filled and lowest empty Kohn–Sham levels are given where they lie at the guest, shifted for its images, which can put them outside the gap.", "cells": "The film is modelled by 5 periodic cells, with no surface, which were chosen from 12 for a low energy and a wide gap. Each was built from chosen groups, with no dangling bond, by Wooten, Winer and Weaire's bond switching on our own rough springs, at a chosen 2.1 g/cm³, so its chemistry is assumed, and a deposited film has more defects. The learned potential PET-MAD-S 1.6 then relaxed each, with or without a brief anneal, and kept whichever of 50 or more local disturbances lowered it, and r²SCAN+rVV10 relaxed it to zero stress. This record uses 3 of them.", "check_against_measurements": "This film and charge haven't been checked. In the method's main check, which it missed, singly charged ions' barriers in SiO₂ and As₂Se₃ were about a quarter too low. Six looser comparisons were from 56% too low to 31% too high, and four disputed or doubtful measurements were missed by factors of 2 to 9.", "known_errors": "Cells' barriers scatter by a median 21% of their mean. A missed chain leaves a barrier too high, and a missed site too low. Searched twice as hard from another seed, 11 barriers under 2.8 eV moved by a mean of 7% (37% at worst). Higher ones are usually too high: 11 moved by a mean of 12% (39% at worst), mostly downwards. The RPA, at r²SCAN's structures, differed from 113 full shells' barriers by a mean of 4%, and VASP's r²SCAN from 14 barriers by 1%. In cells four times as large, 9 barriers at charge +1 moved by a mean of 1.4%, and 3 other saddles weren't found again. Real films have rarer and deeper traps, and other defects, than a few small cells do.", "film_alone": {"atoms_in_a_cell": {"Si": 36, "F": 8, "O": 68}, "density_g_per_cm3": 2.2, "r²SCAN_permittivity_at_Γ_as_a_median_of_three_cells": {"static": 3.58, "optical": 2.07}, "gap_at_Γ_eV": {"r²SCAN": 6.57, "r²SCAN+rVV10": 6.45, "PBEsol": 5.86, "HSE06": 7.68, "DD-PBE0": 10.86}}, "definitions": "A cell's barrier is the highest top on the lowest chain of hops found that takes the guest from its lowest site to a site at least 10 Å away, and counts from the lowest site. The search, in r²SCAN, pulled the guest from the low sites in many directions, ran elastic bands between some of them, converged the saddles that mattered, and relaxed to both sides of each. The other methods were run only at the first site and r²SCAN's one or two highest tops, so they can miss their own highest. It's that atom's own barrier, with no field and no other defect. The charge is the whole cell's, and the barrier has no correction for its images. The film's strain energy is that of its atoms as they stand, with the guest taken away, over the untouched film. Its lasting change compares the last site with the first, each emptied and relaxed. Two of the film's atoms count as bonded up to 0.33 Å over their covalent radii's sum, unless both are Si, Ge, B or P and they share two or more N, O or C neighbours. A bond is listed as broken or made only if their distance also changes by over 0.5 Å, and a metal's contacts with metals, Si or Ge aren't listed.", "this_charge's_mean_energy_over_the_stablest_at_mid-gap_eV": {"r²SCAN": 0.0, "HSE06": 0.0}, "mean_barrier_eV": {"r²SCAN": 1.27, "r²SCAN+rVV10": 1.25, "PBEsol": 1.09, "HSE06": 1.29, "DD-PBE0": 1.28}, "methods_spread_percent_of_r²SCAN's": 16, "methods_agree_on_the_cells'_order": true, "rates": {"about": "log₁₀ of the rate a second of such a move, from each method's mean barrier, with an assumed prefactor of 10¹³ a second, no field, and the film and the charge unchanged. An error of 0.2 eV is 1.5 powers of ten at 400 °C.", "100 °C": {"r²SCAN": -4.2, "r²SCAN+rVV10": -3.9, "PBEsol": -1.7, "HSE06": -4.4, "DD-PBE0": -4.3, "r²SCAN's_slowest_and_fastest_cells": [-6.2, -2.6]}, "400 °C": {"r²SCAN": 3.5, "r²SCAN+rVV10": 3.6, "PBEsol": 4.8, "HSE06": 3.3, "DD-PBE0": 3.4, "r²SCAN's_slowest_and_fastest_cells": [2.4, 4.4]}}, "by_cell": {"cell 1": {"search": "219 pulls and 6 bands met 19 sites and 12 converged saddles, in 6,213 force calls, until nothing was left to try.", "barrier_eV": {"r²SCAN": 1.25, "r²SCAN+rVV10": 1.21, "PBEsol": 1.07, "HSE06": 1.31, "DD-PBE0": 1.25}, "r²SCAN": {"lowest_site": {"film's_bonds_changed": "none", "neighbours_Å": "F 2.67, F 2.70, O 2.76, O 2.80, O 2.91, O 3.13", "guest's_Bader_charge_e": 1.8, "cell's_moment_μB": 0, "film's_strain_energy_eV": 0.94, "atoms_within_3.6_Å_of_the_guest_xyz": "F 0.58 2.57 -0.44; F 1.12 0.08 -2.46; O -1.39 -1.51 -1.84; O -1.64 0.12 2.27; O 0.07 -2.90 -0.25; O -2.83 0.52 -1.23; O -0.30 -2.02 2.75; O -2.84 1.95 0.85; Si -1.06 -3.08 -1.44"}, "highest_top": {"distance_from_the_lowest_site_Å": 3.7, "film's_bonds_changed_since_then": "none", "neighbours_Å": "F 2.51, O 2.61, F 2.70, O 2.75, F 2.93, O 2.94, O 2.99", "guest's_Bader_charge_e": 1.76, "cell's_moment_μB": 0, "film's_strain_energy_eV": 1.85, "atoms_within_3.6_Å_of_the_guest_xyz": "F 0.56 -1.38 -2.02; O 0.89 1.94 1.51; F 1.84 1.26 -1.53; O -2.73 -0.03 0.34; F 2.34 -0.06 1.76; O -1.73 -2.38 -0.05; O -1.54 -1.27 2.23; Si -2.60 -1.52 1.03; O -1.74 -0.72 -2.77; Si 2.47 1.54 1.73; Si -0.63 -1.84 -3.02"}, "hops": [{"top_eV": 1.25, "neighbours_at_the_top_Å": "F 2.51, O 2.61, F 2.70, O 2.75, F 2.93, O 2.94, O 2.99", "next_site_eV": 0.1, "neighbours_there_Å": "O 2.69, O 2.77, O 2.81, O 3.06, O 3.08, O 3.09, O 3.14, O 3.21", "guest_moves_Å": 6.9, "film's_largest_move_Å": 0.5, "lesser_sites_passed": 1}, {"top_eV": 0.55, "neighbours_at_the_top_Å": "O 2.72, O 2.74, O 2.93, O 2.96, O 3.04, O 3.06, O 3.06, F 3.11, O 3.32", "next_site_eV": 0.34, "neighbours_there_Å": "F 2.62, O 2.77, O 2.85, F 2.93, O 3.02, O 3.05, O 3.35, O 3.39", "guest_moves_Å": 4.5, "film's_largest_move_Å": 0.5, "lesser_sites_passed": 1}], "film's_bonds_changed_at_the_end": "none", "lasting_change_in_the_film_eV": 0.0}}, "cell 2": {"search": "206 pulls and 5 bands met 18 sites and 9 converged saddles, in 4,494 force calls, of which the last 3,715 gained little or nothing.", "barrier_eV": {"r²SCAN": 1.42, "r²SCAN+rVV10": 1.4, "PBEsol": 1.19, "HSE06": 1.44, "DD-PBE0": 1.52}, "r²SCAN": {"lowest_site": {"film's_bonds_changed": "none", "neighbours_Å": "F 2.75, O 2.76, F 2.77, O 2.81, O 3.02, O 3.14", "guest's_Bader_charge_e": 1.79, "cell's_moment_μB": 0, "film's_strain_energy_eV": 0.93, "atoms_within_3.6_Å_of_the_guest_xyz": "F 0.50 -1.04 2.49; O -0.96 -2.56 -0.43; F 2.34 -1.42 0.42; O -1.13 2.29 1.19; O -3.01 0.19 0.06; O -0.02 -1.69 -2.65; O -2.42 -1.88 1.58; O 0.68 3.44 -0.29; O -2.36 0.53 2.55; Si -0.20 -3.06 -1.81; Si -3.17 -0.45 1.57; O -1.28 0.41 -3.33"}, "highest_top": {"distance_from_the_lowest_site_Å": 9.5, "film's_bonds_changed_since_then": "none", "neighbours_Å": "O 2.60, O 2.63, F 2.65, O 2.73, O 3.05", "guest's_Bader_charge_e": 1.75, "cell's_moment_μB": 0, "film's_strain_energy_eV": 1.6, "atoms_within_3.6_Å_of_the_guest_xyz": "O -0.75 -0.13 2.49; O 1.09 -0.62 -2.31; F 2.59 -0.42 -0.38; O -1.97 1.56 1.08; O -1.15 2.61 -1.10; Si -2.27 0.37 2.16; Si 2.63 -0.21 -1.98; O -0.19 -2.58 2.09; O -2.93 -0.85 1.31; Si -2.51 2.37 -0.23"}, "hops": [{"top_eV": 0.58, "neighbours_at_the_top_Å": "F 2.77, O 2.93, O 2.94, O 3.06, O 3.24, O 3.28", "next_site_eV": 0.29, "neighbours_there_Å": "O 2.75, O 2.82, O 2.92, O 2.94, O 2.97, O 3.15, O 3.29, F 3.30", "guest_moves_Å": 3.5, "film's_largest_move_Å": 0.2}, {"top_eV": 0.95, "neighbours_at_the_top_Å": "O 2.65, O 2.73, O 2.75, O 2.75, O 2.92, O 2.99, O 3.11, O 3.28, O 3.30", "next_site_eV": 0.75, "neighbours_there_Å": "O 2.70, O 2.75, O 2.83, O 2.91, O 3.06, O 3.10, O 3.23, O 3.27", "guest_moves_Å": 5.0, "film's_largest_move_Å": 0.6, "lesser_sites_passed": 1}, {"top_eV": 0.94, "neighbours_at_the_top_Å": "O 2.69, O 2.79, O 2.79, O 2.94, O 3.11, O 3.30", "next_site_eV": 0.58, "neighbours_there_Å": "O 2.73, O 2.76, O 2.77, O 2.80, O 2.90, O 2.96, F 3.00, O 3.18", "guest_moves_Å": 2.6, "film's_largest_move_Å": 0.5}, {"top_eV": 1.42, "neighbours_at_the_top_Å": "O 2.60, O 2.63, F 2.65, O 2.73, O 3.05", "next_site_eV": 0.29, "neighbours_there_Å": "O 2.64, O 2.67, O 2.80, F 2.84, O 2.86, O 3.06, F 3.14, O 3.14", "guest_moves_Å": 4.5, "film's_largest_move_Å": 0.5}], "film's_bonds_changed_at_the_end": "none", "lasting_change_in_the_film_eV": 0.0}}, "cell 3": {"search": "197 pulls and 8 bands met 22 sites and 9 converged saddles, in 4,824 force calls, of which the last 3,812 gained little or nothing.", "barrier_eV": {"r²SCAN": 1.15, "r²SCAN+rVV10": 1.16, "PBEsol": 1.0, "HSE06": 1.11, "DD-PBE0": 1.06}, "r²SCAN": {"lowest_site": {"film's_bonds_changed": "none", "neighbours_Å": "O 2.71, O 2.73, O 2.92, O 2.93, O 3.02, O 3.04, O 3.11", "guest's_Bader_charge_e": 1.77, "cell's_moment_μB": 0, "film's_strain_energy_eV": 1.0, "atoms_within_3.6_Å_of_the_guest_xyz": "O 0.76 -0.34 -2.57; O 0.77 -1.64 2.05; O -1.13 1.47 2.25; O 0.68 2.73 0.82; O -2.61 0.62 -1.39; O 2.83 0.26 -1.10; O 1.40 -2.78 -0.09; Si 2.37 0.06 -2.65; Si -0.43 2.93 2.01"}, "highest_top": {"distance_from_the_lowest_site_Å": 9.0, "film's_bonds_changed_since_then": "none", "neighbours_Å": "O 2.60, O 2.61, O 2.73, O 2.75, O 2.75, O 2.90, F 3.14", "guest's_Bader_charge_e": 1.71, "cell's_moment_μB": 0, "film's_strain_energy_eV": 1.49, "atoms_within_3.6_Å_of_the_guest_xyz": "O -1.48 2.10 -0.42; O 0.67 -1.38 2.11; O 0.46 2.36 1.28; O 0.74 -2.64 -0.09; O -0.17 -1.58 -2.25; O -1.89 0.33 -2.17; F -2.80 -0.32 1.39; Si 0.35 -2.88 1.49; Si -0.53 3.22 0.31; Si -1.73 -1.22 -2.66; O 1.97 0.85 2.64; Si -1.95 1.95 -2.00; Si 0.58 -2.93 -1.69; Si 1.16 -0.38 3.33"}, "hops": [{"top_eV": 0.5, "neighbours_at_the_top_Å": "F 2.69, O 2.80, O 2.81, O 2.83, O 2.92", "next_site_eV": 0.23, "neighbours_there_Å": "O 2.73, O 2.77, O 2.80, F 2.82, F 2.82, O 3.15", "guest_moves_Å": 5.8, "film's_largest_move_Å": 0.6}, {"top_eV": 0.89, "top_is": "the highest point of a pull or a band, as no saddle converged", "neighbours_at_the_top_Å": "O 2.77, O 2.85, O 2.91, O 2.92", "next_site_eV": 0.17, "neighbours_there_Å": "O 2.68, O 2.80, O 2.87, O 2.90, O 2.92, O 3.03, O 3.13, O 3.18, F 3.20", "guest_moves_Å": 5.5, "film's_largest_move_Å": 0.5, "lesser_sites_passed": 1}, {"top_eV": 1.15, "neighbours_at_the_top_Å": "O 2.60, O 2.61, O 2.73, O 2.75, O 2.75, O 2.90, F 3.14", "next_site_eV": 0.66, "neighbours_there_Å": "F 2.56, O 2.62, O 2.71, O 2.93, O 2.94, O 2.96, O 3.01, O 3.06, O 3.29", "guest_moves_Å": 4.6, "film's_largest_move_Å": 0.5}], "film's_bonds_changed_at_the_end": "none", "lasting_change_in_the_film_eV": 0.0}}}, "doubts": ["Some of these results are doubtful; see the notes after them."], "notes_on_the_results": {"doubts": ["In cell 3 a clearly lower chain goes 9.5 Å, so the barrier depends much on the distance that is asked."]}, "run_times": ["further relaxations at one charge, in r²SCAN at the searches' cutoff, in our DFT code, 3 runs (113 atoms): 908 to 2,420 s each on 8 vCPUs (AMD EPYC, AMD EPYC 9755, Intel Xeon).", "a stretch of the search for hops, in r²SCAN at the searches' cutoff, in our DFT code, 5 runs (113 atoms): 2,093 to 7,490 s each on 16 vCPUs (AMD EPYC, AMD EPYC 9755, Intel Xeon, Intel Xeon 6975P-C).", "single points in r²SCAN, with the search for lower states, in our DFT code, 7 runs (112 to 113 atoms): 83 to 1,158 s each on 8 vCPUs (AMD EPYC, Intel Xeon).", "single points in r²SCAN, then r²SCAN+rVV10, then PBEsol, with the search for lower states, in our DFT code, 6 runs (113 atoms): 76 to 187 s each on 8 vCPUs (AMD EPYC, Intel Xeon).", "single points in HSE06, then DD-PBE0, with the search for lower states, in our DFT code, 6 runs (113 atoms): 15 to 20 s each on one H100.", "relaxations of the film with the guest taken out, in r²SCAN at the searches' cutoff, in our DFT code, 3 runs (112 atoms): 191 to 419 s each on 4 vCPUs (AMD EPYC, Intel Xeon)."]}